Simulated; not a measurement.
{"series": "C54 TiSi2(001) | one sheet of graphene | another conductor", "what_changes": "that conductor, and with it the match of the lattices", "about": "These values are gathered from the members' own records, and the series may have further members that aren't given here. A pair of members is compared in the methods that have both. The methods disagree on it if two put it in opposite orders, each by more than any stated margin, and it's otherwise too close to tell if one is within that margin. Signs are counted likewise. A percentage is null where the mean size is within the margin. Agreement between methods doesn't show that they're right.", "quantities": [{"quantity": "the specific resistance at 300 K, in fΩ m²", "methods_and_checks": ["Landauer transmission at zero bias between perfect leads, by plane-wave DFT, with every method on one structure. The value is 1/G − (1/G₁ + 1/G₂)/2, where G₁ and G₂ are the ballistic conductances of the two leads alone. This method missed its lab check. On sharp joins of 27 pairs of elemental metals, the main method differed from the resistances measured in cold, mostly sputtered multilayers by a factor of 1.8 on average, with 16 too high, and several off by over threefold. A magnet counted by a quarter of the sum of its two spins' resistances. Without the 4 pairs that mix most in those samples the mean factor was 1.6. Where two pairs' measurements differ by over 75%, it ordered them rightly 83% of the time. Through a layer of h-BN it was many orders of magnitude under the one measurement, whose transferred sheet may not have been in clean contact. We found no usable measurement for a conducting liner, a residue or a compound's join."], "members": [{"member": "C54 TiSi2(001)", "note": "1:4:1 cells of TiSi2:C:TiSi2, with their closest rows (zigzag in the sheet) 29° apart and strains of up to 1.8%. Other forms, in r²SCAN: 6.61 (0.03 J/m² higher).", "r²SCAN": 8.12, "PBEsol": 7.44, "LAK": 8.47}, {"member": "Mo(110)", "note": "7:28:21 cells of TiSi2:C:Mo, with their closest rows (zigzag in the sheet) 7° and 4° apart and strains of up to 2.9%. Other forms, in r²SCAN: 5.21 (0.03 J/m² higher).", "r²SCAN": 4.7, "PBEsol": 4.3, "LAK": 5.06}], "agreement": {"margin": 0.02, "all methods": {"on_each_member's_sign": {"agree": 2, "disagree": 0}, "on_each_pair's_order": {"agree": 1, "disagree": 0}}, "PBEsol against r²SCAN": {"on_each_member's_sign": {"agree": 2, "disagree": 0}, "on_each_pair's_order": {"agree": 1, "disagree": 0}, "mean_difference": -0.54, "mean_absolute_difference_as_percent_of_the_mean_size": 8.4, "mean_absolute_difference_in_changes_between_members_as_percent_of_their_mean_size": 8.2}, "LAK against r²SCAN": {"on_each_member's_sign": {"agree": 2, "disagree": 0}, "on_each_pair's_order": {"agree": 1, "disagree": 0}, "mean_difference": 0.355, "mean_absolute_difference_as_percent_of_the_mean_size": 5.5, "mean_absolute_difference_in_changes_between_members_as_percent_of_their_mean_size": 0.3}}}, {"quantity": "the work of adhesion (the least, where several interfaces were parted), in J/m²", "methods_and_checks": ["Plane-wave DFT, at 0 K, with the other methods as single points. Works of adhesion missed our lab check, on 12 similar pairs, nearly all with Cu. Clean cells at 0 K differed from the measurements, most of which were made hot, by 99% of their size on average (10 too high)."], "members": [{"member": "C54 TiSi2(001)", "note": "1:4:1 cells of TiSi2:C:TiSi2, with their closest rows (zigzag in the sheet) 29° apart and strains of up to 1.8%.", "r²SCAN+rVV10": 0.49, "rev-vdW-DF2": 0.54, "vdW-DF-cx": 0.64}, {"member": "Mo(110)", "note": "7:28:21 cells of TiSi2:C:Mo, with their closest rows (zigzag in the sheet) 7° and 4° apart and strains of up to 2.9%.", "r²SCAN+rVV10": 0.67, "rev-vdW-DF2": 0.63, "vdW-DF-cx": 0.7}], "agreement": {"margin": 0.05, "all methods": {"on_each_member's_sign": {"agree": 2, "disagree": 0}, "on_each_pair's_order": {"agree": 1, "disagree": 0}}, "rev-vdW-DF2 against r²SCAN+rVV10": {"on_each_member's_sign": {"agree": 2, "disagree": 0}, "on_each_pair's_order": {"agree": 1, "disagree": 0}, "mean_difference": 0.005, "mean_absolute_difference_as_percent_of_the_mean_size": 7.8, "mean_absolute_difference_in_changes_between_members_as_percent_of_their_mean_size": 50.0}, "vdW-DF-cx against r²SCAN+rVV10": {"on_each_member's_sign": {"agree": 2, "disagree": 0}, "on_each_pair's_order": {"agree": 1, "disagree": 0}, "mean_difference": 0.09, "mean_absolute_difference_as_percent_of_the_mean_size": 15.5, "mean_absolute_difference_in_changes_between_members_as_percent_of_their_mean_size": 66.7}}}]}